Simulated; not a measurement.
{"formula": "ZrNiGe2", "space_group": "P4/nmm", "property": "magnetic ground state among collinear orders", "method": {"name": "r²SCAN", "program": "dft", "known_error": "On metals of V to Ni other than oxides and halides in our tests, it told rightly whether a magnet has a net moment or is an antiferromagnet in 82 of 96, made strong magnets' net moments 14% too large on average, and gave moments to 13 of 22 that have no magnetic order. Its competing phases and elements may have used one too. Put on one zero, their energies agreed within 0.13 meV per atom in nine of ten, but about one magnetic run in fifty ended in another state."}, "notes": ["The moments are spins alone, and a site's is that within a sphere whose radius is about 0.4 of its atom's shortest bond.", "The polarisation is averaged over about 0.1 eV.", "Moments that are too large can reverse the polarisation's sign, as they do in iron.", "In our tests r²SCAN made most magnetic metals' net moments too large, a few by over half. A weak moment can be several times too large, and even a large one may not be real."], "caution": "Some of these results are doubtful; see the notes after them.", "values": {"magnetic_order": "ferromagnetic", "kind_of_order_is_decided_in_this_method": false, "net_moment_μB_per_formula_unit": 0.61, "magnetisation_T": 0.11, "site_moments_μB": {"Zr": 0.07, "Ni": 0.5}, "spin_polarisation_at_fermi_level_percent": 13, "list_of_orders": [{"order": "spins opposed in none of the Ni–Ni pairs at 2.67 Å and all at 9.08 Å", "energy_meV_per_magnetic_atom": -1.3}, {"order": "parallel spins", "energy_meV_per_magnetic_atom": 0}, {"order": "spins opposed in none of the Ni–Ni pairs at 2.67 Å and half at 9.08 Å", "energy_meV_per_magnetic_atom": 1.8}, {"order": "spins opposed in 1/4 of the Ni–Ni pairs at 2.67 Å and none at 9.08 Å (0.3 μB on Ni)", "energy_meV_per_magnetic_atom": 11.7}]}, "structure": {"origin_choice": 2, "cell": {"a": 3.774, "c": 9.081}, "sites": [["Zr", "2c", 0.25, 0.25, 0.2587], ["Ni", "2a", 0.75, 0.25, 0], ["Ge", "2b", 0.75, 0.25, 0.5], ["Ge", "2c", 0.25, 0.25, 0.8405]], "relaxed_in": "r²SCAN", "starting_structure": "a calculated one from the Alexandria database"}, "ground_state": {"method": "r²SCAN", "program": "dft", "energy_above_hull_meV_per_atom": 49}, "notes_on_the_results": {"notes": ["By their coarse meshes of k-points, the list's energies can be several meV off.", "The magnetic order is undecided, since the lowest states are too close to rank with confidence. One of them has opposed spins and no net moment, and the values are for another.", "This is the lowest state found from 13 collinear starts. The list's distances and energies, per Ni, are from rougher runs with fewer k-points, on the structure relaxed from parallel spins. With the full k-points, and relaxed only where that promised a gain, the best other state lies 0.6 meV per Ni higher. The list leaves out further states, from +12.0 up."]}}